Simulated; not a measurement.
{"formula": "Cs2SnP2Se6", "space_group": "P2_1/c", "property": "the gap in a hybrid made for molecules, with unscreened exchange at long range", "method": {"name": "a long-range corrected hybrid, starting from the crystal as relaxed in r²SCAN+rVV10", "program": "dft", "settings": {"hybrid": "LC-wPBE"}, "run_in": "LC-ωPBE", "as_run": ["The DFT code calculated the crystal as relaxed in r²SCAN+rVV10, with no atom moved, in LC-ωPBE, which has no exact exchange at short range and 100% at long range, on PBE."], "in_general": "CAM-B3LYP (Yanai et al., 2004) and LC-ωPBE (Vydrov and Scuseria, 2006) lack a crystal's screening. Spin–orbit coupling and zero-point motion are left out. Allowing for those, in our tests CAM-B3LYP's gaps were 1 to 3 eV too wide in semiconductors and main-group oxides, and LC-ωPBE's 4 to 5, reaching 5 and 7 with partly filled d shells. CAM-B3LYP was within about 1 eV in alkali halides and alkaline-earth fluorides. The DFT code gives the levels and the moments. Our own scripts find the band edges, taking levels between the k-mesh's points from a like hybrid of shorter range."}, "notes": ["The DFT code calculated the crystal as relaxed in r²SCAN+rVV10, with no atom moved, in LC-ωPBE, which has no exact exchange at short range and 100% at long range, on PBE."], "values": {"band_gap_by_LC-ωPBE_in_eV": 7.39}, "structure": {"cell": {"a": 10.08, "b": 12.77, "c": 11.274, "beta": 94.26}, "sites": [["Cs", "4e", 0.1093, 0.1628, 0.1012], ["Cs", "4e", 0.3426, 0.6549, 0.8418], ["Sn", "4e", 0.2871, 0.0254, 0.7242], ["P", "4e", 0.0165, 0.0408, 0.4125], ["P", "4e", 0.4684, 0.5797, 0.4648], ["Se", "4e", -0.0038, 0.582, 0.7743], ["Se", "4e", 0.1532, 0.65, 0.1138], ["Se", "4e", 0.2073, 0.1163, 0.4279], ["Se", "4e", 0.2484, 0.564, 0.4421], ["Se", "4e", 0.4621, 0.1976, 0.91], ["Se", "4e", 0.4559, 0.0946, 0.2106]], "relaxed_in": "r²SCAN+rVV10", "starting_structure": "a measured one from the Crystallography Open Database"}, "notes_on_the_results": {"notes": ["Band gap (LC-ωPBE): 7.39 eV, indirect, from Γ to the zone-boundary point k = (0.5, 0.5, 0). The least direct gap is 7.42 eV, at Γ. r²SCAN+rVV10's own gap is 2.21 eV, and direct. Here k is in the reciprocal axes of the conventional cell."]}, "run_times": {"this_calculation": ["LC-ωPBE single point (44 atoms, 4 k-points): 6.6 min on 32 vCPUs (AMD EPYC).", "The DFT code, double-range-separated hybrid single point with band energies (44 atoms, 4 k-points, bands at 7 k-points): 22 min on 32 vCPUs (AMD EPYC).", "Together these used 15 vCPU-hours."]}}